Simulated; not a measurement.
{"step": "HCOOH* → HCOO* + H*", "covered_by": "F*, 8 in the cell, or 7.1 a nm²", "face": "Mo(110)", "about": "Part of a network of reactions for the thermal atomic layer deposition of Mo on itself. The slab was cut from the crystal at rev-vdW-DF2's lattice (a = 3.149 Å), and is 6.7 Å thick, with its lowest 50% of atoms held. In rev-vdW-DF2's tests of this slab with Cl, CO and an adatom, a finer k-mesh than the energies' moved an energy of adsorption by up to 0.03 eV (1.5%), a wider cell (where the site was the same) by 0.02 eV (0.8%), and more held layers by 0.02 eV (0.9%), where the percentages are of those energies' mean size. ", "method": "Plane-wave PAW DFT in our DFT code. rev-vdW-DF2 made the structures and vibrations, from starts that learned potentials proposed, and r²SCAN+rVV10, optB88-vdW and RPBE are single points on those structures. optB88-vdW is close kin to rev-vdW-DF2, so their agreement shows little. RPBE has no dispersion, so it binds large fragments too weakly, to the slab and to each other. A star marks what is adsorbed. Energies are electronic, with no zero-point energy unless they say so. PET-MAD ran with D3 dispersion. The slab is Mo64, with its lowest 32 atoms held, in a cell of 1.12 nm² by 22.5 Å, with a dipole correction. Its k-mesh is 2×2 shifted for structures and 3×3 for energies, which are extrapolated from a Gaussian smearing of 0.2 eV. Each energy had a search for lower electronic states. rev-vdW-DF2's also tested for a magnet, and the other methods have spin only where it found one. In a bond or a structure the slab's atoms are marked (s) and the layer's (l), and z is from the slab's highest atom under the layer alone. Atoms count as bonded within 1.22 times the sum of their covalent radii plus 0.1 Å, and hollows of different stacking aren't told apart. Wavenumbers are with the slab held still, so by the reduced mass the stretch of a bond to one of its atoms is too low, by up to about half where that atom is much the lighter. The layer is held still too, so the stretch of a heavy atom's bond to one of its light atoms can be several times too low. The layer's copies are spectators, and whatever the equation names is added to them. Every structure has that same count, which stay whole on the slab but are arranged anew, and its energy is taken against the layer alone, as its own search arranged it, which needn't be the lowest way. What is added can squeeze the spectators into the rest of a small cell, which can cost more than on a wide face at this coverage. Only a metal atom that is added, bare or in a complex, may bond to spectators, and not if one of its ligands is their like. Any other bond to one counts as another species, and so as another step. Whether such a layer would form, or last at a process's temperature, isn't tested here. Each reactant and product is at its lowest found, in a cell of its own with the whole layer.", "the_layer_alone_in_rev-vdW-DF2": {"copies_by_their_bonds": {"F to 2 Mo": 8}}, "search": "The learned potential PET-MAD began 18 scans and 40 guesses with the bonds half made, tried tops in 64 further arrangements of the spectators, and refined the lowest. DFT tried 3 of its lowest paths, and a lower one may exist. Moves between sites, of the spectators too, are taken to be faster than the step.", "known_errors": ["Against 15 barriers of small molecules on Ru, Rh, Ir and NiAl, derived from measurements (three are those of functionals that match molecular beams, one of them RPBE), the mean absolute error was 0.41 eV (46% of the mean size) in rev-vdW-DF2, 0.50 (55%) in r²SCAN+rVV10, 0.35 (39%) in optB88-vdW and 0.16 (18%) in RPBE. On average rev-vdW-DF2 put the 7 from the gas 0.56 eV (77%) too low, the 5 splittings on the surface 0.29 eV (31%) too low and the 3 recombinations 0.28 eV (22%) too high. In rev-vdW-DF2, 29 differences between them of over 0.2 eV (0.87 on average) were 58% off, and 86% had the right sign. So rev-vdW-DF2 missed our pass mark (0.2 eV and 25%, with differences under 50% off and 85% right in sign). RPBE met it. Trends between faces are barely tested. No measured case had a halogen, a precursor or a large ligand, or was on Mo or a silicide.", "That check is of clean faces. Among spectators only two values were checked, water's binding among O on Ru and CO's barrier to burning among O on Rh (with 0.44 of a layer, against the measured 0.5), and the mean absolute error was 0.18 eV (20% of the mean size) in rev-vdW-DF2, 0.33 (37%) in r²SCAN+rVV10, 0.18 (21%) in optB88-vdW and 0.27 (30%) in RPBE. These are too few for a pass.", "A lower arrangement may exist. A fragment that is no step's reactant has seldom had such a start.", "Of 161 random states and tops on covered faces, a search twice as long from another seed found one lower by over 0.1 eV for 29 (18%), by 1.12 eV at most, and only a higher one for 25. It found one for 1 of the 2 that had none.", "In 14 random cases with no spin in the narrower cells, VASP's r²SCAN+rVV10 gave the saddles' heights over their two ends within 0.008 eV of this program's on average (1.0% of their mean size), and 0.04 eV at worst."], "outcome": "The top is a saddle that was converged on DFT's forces, with a negative curvature along its mode. DFT relaxations from its two sides gave the structures before and after it. Those could stop at 0.05 eV/Å, so either may be a shelf and no true minimum.", "top_above_the_reactants_eV": {"covered": {"rev-vdW-DF2": 0.72, "r²SCAN+rVV10": 0.67, "optB88-vdW": 0.78, "RPBE": 0.79, "range": "0.12 eV, 16% of their mean size (0.11 eV without RPBE)"}, "clean": {"rev-vdW-DF2": 0.6, "r²SCAN+rVV10": 0.62, "optB88-vdW": 0.68, "RPBE": 0.6}}, "top_above_the_free_molecule_eV": {"covered": {"rev-vdW-DF2": -0.64, "r²SCAN+rVV10": -1.21, "optB88-vdW": -0.55, "RPBE": 0.79, "range": "2.00 eV, 251% of their mean size (0.66 eV without RPBE)", "signs": "differ, but only by RPBE's"}, "clean": {"rev-vdW-DF2": -1.09, "r²SCAN+rVV10": -1.32, "optB88-vdW": -1.04, "RPBE": -0.07}}, "top_above_the_products_eV": {"covered": {"rev-vdW-DF2": 1.54, "r²SCAN+rVV10": 1.58, "optB88-vdW": 1.55, "RPBE": 1.53, "range": "0.05 eV, 3% of their mean size (0.04 eV without RPBE)"}, "clean": {"rev-vdW-DF2": 1.74, "r²SCAN+rVV10": 1.86, "optB88-vdW": 1.79, "RPBE": 1.66}}, "reaction_energy_eV": {"covered": {"rev-vdW-DF2": -0.82, "r²SCAN+rVV10": -0.91, "optB88-vdW": -0.78, "RPBE": -0.74, "range": "0.17 eV, 21% of their mean size (0.13 eV without RPBE)", "signs": "agree"}, "clean": {"rev-vdW-DF2": -1.14, "r²SCAN+rVV10": -1.24, "optB88-vdW": -1.11, "RPBE": -1.06}}, "rise_of_the_top_from_the_clean_face_eV": {"rev-vdW-DF2": 0.45, "r²SCAN+rVV10": 0.1, "optB88-vdW": 0.49, "RPBE": 0.86, "range": "0.76 eV, 160% of their mean size (0.39 eV without RPBE)", "signs": "agree"}, "rates": {"about": "By transition-state theory, at kT/h over the highest in free energy of the top and the two sides, with no tunnelling, diffusion or count of equivalent paths. Where two fragments meet, a constant is per site, and is to be multiplied by both coverages. The adsorbate's atoms vibrate harmonically on a rigid slab, with imaginary modes and those under 50 cm⁻¹ raised to that, which understates the entropy of what is loosely bound. They leave out the layer's own vibrations and the entropy of its arrangements.", "°C": [200, 300, 400], "forward": {"rev-vdW-DF2_zero_point_change_to_the_top_eV": -0.2, "rev-vdW-DF2_prefactor_over_the_top_at_300_°C_per_s": "9.0e+12", "log10_rate_constant_per_s": {"rev-vdW-DF2": [7.3, 8.4, 9.1], "r²SCAN+rVV10": [7.8, 8.8, 9.5], "optB88-vdW": [6.7, 7.9, 8.7], "RPBE": [6.6, 7.7, 8.6], "range": [1.2, 1.1, 0.9], "range_without_RPBE": [1.1, 0.9, 0.8]}}, "backward": {"rev-vdW-DF2_zero_point_change_to_the_top_eV": -0.09, "rev-vdW-DF2_prefactor_over_the_top_at_300_°C_per_s": "1.8e+13", "log10_rate_constant_per_s": {"rev-vdW-DF2": [-2.2, 0.5, 2.5], "r²SCAN+rVV10": [-2.7, 0.1, 2.2], "optB88-vdW": [-2.4, 0.4, 2.4], "RPBE": [-2.2, 0.6, 2.5], "range": [0.5, 0.5, 0.3], "range_without_RPBE": [0.5, 0.4, 0.3]}}, "from_the_gas": {"about": "Of an ideal gas that is trapped at every collision, and then either leaves or takes this step, on 15 sites a nm². It assumes a free way to where the path begins, which may be a ready hole in the layer, so the real chance may be orders of magnitude lower.", "collisions_per_site_and_s_at_10_Pa": [12000.0, 11000.0, 10000.0], "log10_chance_per_collision_if_the_way_in_is_free": {"rev-vdW-DF2": [0.0, 0.0, 0.0], "r²SCAN+rVV10": [0.0, 0.0, 0.0], "optB88-vdW": [0.0, 0.0, -0.1], "RPBE": [-11.8, -10.6, -9.6], "range": [11.8, 10.6, 9.6], "range_without_RPBE": [0.0, 0.0, 0.1]}}}, "in_rev-vdW-DF2": {"apart": {"HCOOH*": "O to 2 Mo; C to 2 Mo; O to 1 Mo", "H*": "H to 3 Mo", "HCOO*": "O to 2 Mo (×2); C to 2 Mo"}, "along_the_path": {"before": {"eV_against_the_top_on_the_structures_mesh": -0.5, "parting_O4–H5_Å": 0.98, "bonded": "O to 3 Mo; C to 1 Mo; O to 1 Mo"}, "top": {"eV_against_the_top_on_the_structures_mesh": 0.0, "parting_O4–H5_Å": 1.25, "bonded": "O to 3 Mo; C to 2 Mo; O to 1 Mo; H to 2 Mo"}, "after": {"eV_against_the_top_on_the_structures_mesh": -2.09, "parting_O4–H5_Å": 2.69, "bonded": "O to 3 Mo; C to 3 Mo; O to 1 Mo; H to 2 Mo"}}, "at_the_top": {"bonds_to_the_slab_Å": {"O1–Mo(s)": [2.15, 2.2, 2.3], "C2–Mo(s)": [2.21, 2.63], "O4–Mo(s)": [2.19], "H5–Mo(s)": [2.16, 2.16]}, "own_bonds_Å": {"O1–C2": 1.44, "C2–H3": 1.1, "C2–O4": 1.39, "O4–H5": 1.25}, "bader_charge_e": -1.15, "bader_charges_e": {"O1": -1.06, "C2": 0.68, "H3": 0.09, "O4": -1.01, "H5": 0.16}, "work_function_eV": {"the_layer_alone": 5.54, "with_it": 5.11}, "wavenumbers_cm-1": "1341i 156 201 259 339 346 418 608 739 891 1002 1057 1140 1239 2977", "to_the_nearest_spectators_Å": ["O1–F(l) 2.78", "H5–F(l) 2.92", "O1–F(l) 3.02"], "structure_Å": "O1 0.00 0.00 1.40; C2 1.34 -0.04 1.90; H3 1.45 0.57 2.81; O4 1.77 -1.35 2.11; H5 1.00 -2.13 1.50; Mo(s) -1.30 1.15 0.05; Mo(s) -0.36 -1.53 -0.07; Mo(s) 1.49 0.97 -0.06; Mo(s) 2.48 -1.53 0.05; F(l) -2.78 0.16 1.49; F(l) 1.72 -4.95 1.50; F(l) -0.85 2.89 1.54"}}, "notes": ["Past the top further bonds part, to give HCO* + H* + O*, so the path doesn't end at the equation's products."], "doubts": ["The barrier to getting through the layer from the gas has no estimate here, and may be what limits this step."], "run_times": ["a search for a fragment's layers with the learned potential PET-MAD (90 atoms): 5,253 s on 16 vCPUs (AMD EPYC).", "anneals by molecular dynamics, and relaxations with a learned potential, and not DFT (72 atoms): 98 s on one shared H100.", "relaxations with a learned potential, and not DFT (72 atoms): 1 s on one shared H100.", "rev-vdW-DF2 relaxation of a slab in our DFT code, 5 runs (72 atoms): 40 to 74 s each on 16 vCPUs (AMD EPYC).", "rev-vdW-DF2 single point on a slab in our DFT code, with a search for lower electronic states, 3 runs (72 to 77 atoms): 21 to 308 s each on 16 vCPUs (AMD EPYC).", "a search for a fragment's poses with the learned potential PET-MAD (69 atoms): 295 s on 16 vCPUs (AMD EPYC).", "a search for a step's saddles with the learned potential PET-MAD, 2 runs (69 to 77 atoms): 692 to 896 s each on 16 vCPUs (AMD EPYC).", "a search for a fragment's poses among spectators with the learned potential PET-MAD (77 atoms): 228 s on 16 vCPUs (AMD EPYC).", "rev-vdW-DF2 search for a saddle and its ends in our DFT code, with the learned potential PET-MAD choosing the steps (77 atoms): 1,345 s on 16 vCPUs (AMD EPYC).", "r²SCAN+rVV10 single point on a slab in our DFT code, with a search for lower electronic states, 2 runs (72 to 77 atoms): 111 to 489 s each on 16 vCPUs (AMD EPYC, Intel Xeon).", "optB88-vdW single point on a slab in our DFT code, with a search for lower electronic states, 2 runs (72 to 77 atoms): 48 to 98 s each on 16 vCPUs (AMD EPYC, Intel Xeon).", "RPBE single point on a slab in our DFT code, with a search for lower electronic states, 2 runs (72 to 77 atoms): 32 to 158 s each on 16 vCPUs (AMD EPYC, Intel Xeon).", "rev-vdW-DF2 force constants of an adsorbate by finite differences in our DFT code (77 atoms): 506 s on 16 vCPUs (AMD EPYC)."]}